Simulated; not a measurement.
{"formula": "Li2MoO3(TeO3)", "space_group": "P2_1/c", "property": "relaxed structure and ground state", "method": {"name": "optB86b-vdW", "program": "VASP 6.6.1", "in_general": "The crystal is relaxed with density functional theory in VASP, a plane-wave PAW code, using optB86b-vdW, a nonlocal van der Waals functional, with spin. DFT starts from a learned potential's guess (PET-MAD or PET-OMat) where that lies near the starting structure, and from the starting structure too where the guess goes far. A few collinear magnetic orders are tried wherever a moment survives, and the relaxation keeps the starting symmetry unless such an order lowers it. All this is at 0 K, for perfectly ordered crystals, without zero-point energy, spin–orbit coupling or a Hubbard U. VASP gives the energies, forces and stresses, and our own optimiser moves the atoms and the cell, with the stress corrected for the finite cutoff."}, "structure": {"cell": {"a": 5.37, "b": 13.057, "c": 8.447, "beta": 124.84}, "sites": [["Li", "4e", 0.0358, 0.0691, 0.2332], ["Li", "4e", 0.2615, 0.1485, 0.0182], ["Mo", "4e", 0.4722, 0.0906, 0.7542], ["Te", "4e", 0.1875, 0.7066, 0.9365], ["O", "4e", 0.15, 0.0557, 0.7553], ["O", "4e", 0.1903, 0.6924, 0.7046], ["O", "4e", 0.2228, 0.25, 0.6932], ["O", "4e", 0.3053, 0.0213, 0.1599], ["O", "4e", 0.3204, 0.0939, 0.5068], ["O", "4e", 0.3359, 0.654, 0.4642]], "relaxed_in": "optB86b-vdW", "starting_structure": "a measured one from the Crystallography Open Database", "before_relaxation": {"space_group": "P2_1/c", "cell": {"a": 5.383, "b": 13.003, "c": 8.454, "beta": 124.62}, "sites": [["Li", "4e", 0.0323, 0.07, 0.2329], ["Li", "4e", 0.2581, 0.1476, 0.0164], ["Mo", "4e", 0.4702, 0.0897, 0.7528], ["Te", "4e", 0.1861, 0.7078, 0.9346], ["O", "4e", 0.1642, 0.0534, 0.7641], ["O", "4e", 0.1935, 0.6919, 0.7115], ["O", "4e", 0.2164, 0.2489, 0.6916], ["O", "4e", 0.3038, 0.0197, 0.1633], ["O", "4e", 0.3102, 0.0909, 0.5079], ["O", "4e", 0.3346, 0.6559, 0.4671]]}}, "values": {"volume_Å3_per_atom": 12.15, "density_g_per_cm3": 4.56, "formation_energy_eV_per_atom": -1.938, "band_gap_eV": 2.91, "least_direct_gap_eV": 3.01, "magnetic_order": "none"}, "measured": ["Measured at 293 K: a = 5.383 Å, b = 13.003 Å, c = 8.454 Å and β = 124.62° (Nguyen and Halasyamani, Inorganic Chemistry, 2012; COD 4330275). The relaxed volume is 0.2% smaller. In the measured cell, the relaxed fractional coordinates put every atom within 0.08 Å of its measured place."], "notes_on_the_results": {"notes": ["Relaxed Li₂MoO₃(TeO₃): space group P2_1/c, 40 atoms in the primitive cell, 12.15 Å³ per atom, 4.56 g/cm³", "Neighbours: Li1 has 5 O (4 at 1.94 to 2.05 and 1 at 2.66 Å) [1 more O at 2.97 Å]. Li2 has 5 O at 1.98 to 2.29 Å. Mo has 6 O (3 at 1.76 to 1.79 and 3 at 2.11 to 2.37 Å) [MoO₆ octahedron, uneven bonds, angles 76 to 105°]. Te has 3 O (1 at 1.90, 1 at 1.95 and 1 at 1.98 Å) [TeO₃ trigonal pyramid]. O1 has 1 Mo at 1.79 Å and 2 Li at 1.94 and 2.29 Å. O2 has 1 Te at 1.98 Å, 1 Mo at 2.11 Å and 1 Li at 2.13 Å. O3 has 1 Te at 1.90 Å, 2 Li at 2.08 and 2.66 Å and 1 Mo at 2.37 Å. O4 has 1 Mo at 1.76 Å and 2 Li at 1.97 and 1.98 Å. O5 has 1 Mo at 1.76 Å and 1 Li at 1.94 Å. O6 has 1 Te at 1.95 Å, 2 Li at 2.05 and 2.08 Å and 1 Mo at 2.15 Å. The shortest Li–Li distance is 2.89 Å and Li–Mo 3.12 Å.", "Formation energy: −1.938 eV per atom, from bcc Li (space group Im-3m), bcc Mo (space group Im-3m), trigonal Te (space group P3_121) and O₂ molecules.", "Magnetism: no moments survive from a start with parallel spins.", "Band gap (optB86b-vdW): 2.91 eV, indirect, from Γ to the zone-boundary point k = (0, 0.5, 0.5). The least direct gap is 3.01 eV, at Γ. Here k is in the reciprocal axes of the conventional cell."]}, "run_times": {"this_calculation": ["The learned potential PET-MAD, first guess at the structure, which DFT may not use (40 atoms): 56 s on 4 vCPUs (AMD EPYC).", "VASP, optB86b-vdW single point, 2 runs (40 atoms): 3.4 min (12 k-points, spin-polarised, light settings) and 7.5 min (48 k-points) on 32 vCPUs (AMD EPYC).", "The learned potential PET-OMat, finite-difference Hessian to precondition DFT's relaxation (40 atoms): 16 s on 4 vCPUs (AMD EPYC).", "VASP, optB86b-vdW relaxation (40 atoms, 12 k-points, 4 steps): 8.6 min on 32 vCPUs (AMD EPYC).", "VASP, optB86b-vdW single point with band energies (40 atoms, 20 k-points, bands at 125 k-points): 19 min on 32 vCPUs (AMD EPYC).", "Together these used 21 vCPU-hours."]}}